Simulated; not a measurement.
{"formula": "CaBi2Ta2O9", "space_group": "Cmc2_1", "property": "Bader charges", "method": {"name": "r²SCAN, with Bader's analysis of the density", "program": "our DFT code", "known_error": "In our tests on over 100 crystals, our DFT code's and VASP's mean charges of an element differed by 0.01 e in the median, and by about 0.3 e at most, in perchlorates, where our DFT code's match a calculation with all the electrons."}, "notes": ["Sites are numbered by element in the order of the structure's list, and are given only where an element's atoms differ by 0.05 e or more.", "A Bader charge is not an oxidation state: in a salt it's usually smaller, and in an alloy it also counts how the atoms share the space.", "Our own script averages the atoms' charges, and gives any maximum of the density on a bond between two like atoms of a non-metal or metalloid to those atoms.", "The values leave out spin–orbit coupling.", "The remaining notes are on the crystal's structure and ground state.", "With spin–orbit coupling a gap in r²SCAN is usually too narrow, so it needn't be nearer the real one than the gap without."], "caution": "The crystal's structure or ground state is in some doubt; see the notes after the results.", "structure": {"cell": {"a": 25.101, "b": 5.435, "c": 5.491}, "sites": [["Ca", "4a", 0, 0.2447, 0], ["Bi", "8b", 0.1989, 0.2213, 0.0418], ["Ta", "8b", 0.0815, 0.2525, 0.4659], ["O", "4a", 0, 0.3274, 0.4297], ["O", "8b", 0.0615, 0.0371, 0.7342], ["O", "8b", 0.0858, 0.4483, 0.1515], ["O", "8b", 0.1543, 0.1722, 0.4522], ["O", "8b", 0.251, 0.484, 0.2635]], "relaxed_in": "r²SCAN", "starting_structure": "a measured one from the Crystallography Open Database"}, "values": {"mean_charges_e": {"Ca": 1.61, "Bi": 1.99, "Ta": 3.01, "O": -1.29}, "charges_of_unlike_sites_e": {"O1": -1.39, "O2": -1.33, "O3": -1.3, "O4": -1.25, "O5": -1.24}, "mean_basin_volumes_Å3": {"Ca": 11.1, "Bi": 19.0, "Ta": 9.1, "O": 13.3}}, "ground_state": {"method": "r²SCAN", "program": "our DFT code", "energy_above_hull_meV_per_atom": 0, "magnetic_order": "none"}, "notes_on_the_results": {"notes": ["The remaining notes are on the crystal's structure and ground state.", "Learned potentials relaxed some other structures of this formula and put them higher, and DFT didn't calculate them, so one may still be lower.", "Without spin–orbit coupling, a wide gap in r²SCAN of an oxide of Bi is typically within about 10% of the measured edge of absorption."]}, "run_times": {"this_property": ["Our DFT code, r²SCAN single point with Bader charges (28 atoms, 100 k-points): 14 s on 16 vCPUs (AMD EPYC)."]}}